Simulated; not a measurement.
{"formula": "YAg6Zn6", "space_group": "Immm", "property": "Bader charges", "method": {"name": "r²SCAN, with Bader's analysis of the density", "program": "our DFT code", "known_error": "In our tests on over 100 crystals, our DFT code's and VASP's mean charges of an element differed by 0.01 e in the median, and by about 0.3 e at most, in perchlorates, where our DFT code's match a calculation with all the electrons."}, "notes": ["Sites are numbered by element in the order of the structure's list, and are given only where an element's atoms differ by 0.05 e or more.", "A Bader charge is not an oxidation state: in a salt it's usually smaller, and in an alloy it also counts how the atoms share the space.", "Our own script averages the atoms' charges, and gives any maximum of the density on a bond between two like atoms of a non-metal or metalloid to those atoms.", "Electrons between the atoms, as in an electride, count as an atom's unless the density has a maximum there."], "values": {"mean_charges_e": {"Y": 1.74, "Ag": -0.35, "Zn": 0.06}, "charges_of_unlike_sites_e": {"Ag1": -0.28, "Ag2": -0.47, "Ag3": -0.3}, "mean_basin_volumes_Å3": {"Y": 16.1, "Ag": 19.1, "Zn": 14.1}}, "structure": {"cell": {"a": 5.103, "b": 9.136, "c": 9.234}, "sites": [["Y", "2a", 0, 0, 0], ["Ag", "4g", 0, 0.3486, 0], ["Ag", "4h", 0, 0.3023, 0.5], ["Ag", "4i", 0, 0, 0.3477], ["Zn", "4j", 0.5, 0, 0.2263], ["Zn", "8k", 0.25, 0.25, 0.25]], "relaxed_in": "r²SCAN", "starting_structure": "a calculated one from the Open Quantum Materials Database"}, "ground_state": {"method": "r²SCAN", "program": "our DFT code", "energy_above_hull_meV_per_atom": 4, "magnetic_order": "none"}, "run_times": {"this_property": ["Our DFT code, r²SCAN single point with Bader charges (13 atoms, 500 k-points): 22 s on 16 vCPUs (Intel Xeon)."]}}